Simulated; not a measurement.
{"formula": "Rh4Sn3Sb", "space_group": "Pm", "property": "Mössbauer parameters", "of": {"nucleus": "119Sn"}, "method": {"name": "r²SCAN", "program": "dft", "known_error": "In our tests its isomer shifts missed 27 measured ones by 0.12 mm/s on average, and its splittings were typically a quarter off, and too large for tin(II)."}, "notes": ["The parameters are for atoms at rest. Velocities are for the γ ray of 23.87 keV. The splitting has the sign of eQVzz, for the excited level's tabulated quadrupole moment Q of −132 mb (Stone, IAEA, INDC(NDS)-0833, 2021). A site's number counts its element's sites in the structure's order.", "The isomer shift is against CaSnO₃ or SnO₂, from the density at the nucleus by a straight line that is fitted to the measured shifts of 27 sites. How well it ranks similar crystals hasn't been tested.", "Spin–orbit coupling is left out, which can move the gradients at and beside Sn and Sb. In our tests it moved some heavy elements' by next to nothing, and Bi's in Bi₂Se₃ by over half."], "structure": {"cell": {"a": 5.826, "b": 3.887, "c": 6.583, "beta": 90.09}, "sites": [["Rh", "1a", 0, 0, 0], ["Rh", "1a", 0.4947, 0, 0.9236], ["Rh", "1b", 0.0132, 0.5, 0.4304], ["Rh", "1b", 0.5081, 0.5, 0.5083], ["Sn", "1a", 0.3022, 0, 0.3011], ["Sn", "1a", 0.7967, 0, 0.6252], ["Sn", "1b", 0.7075, 0.5, 0.1318], ["Sb", "1b", 0.2068, 0.5, 0.8011]], "relaxed_in": "r²SCAN", "starting_structure": "a calculated one from the Open Quantum Materials Database"}, "values": {"sites": {"Sn1": {"isomer_shift_mm_per_s": 1.74, "quadrupole_splitting_mm_per_s": -0.57, "Vzz_1e21_V_per_m2": 6.35, "asymmetry": 0.7, "Vzz_axis": "at 80° to its shortest bond (to Rh)"}, "Sn2": {"isomer_shift_mm_per_s": 1.74, "quadrupole_splitting_mm_per_s": -0.76, "Vzz_1e21_V_per_m2": 8.84, "asymmetry": 0.49, "Vzz_axis": "at 84° to its shortest bond (to Rh)"}, "Sn3": {"isomer_shift_mm_per_s": 1.73, "quadrupole_splitting_mm_per_s": -0.6, "Vzz_1e21_V_per_m2": 6.7, "asymmetry": 0.74, "Vzz_axis": "at 78° to its shortest bond (to Rh)"}}, "mean_isomer_shift_mm_per_s": 1.74}, "ground_state": {"method": "r²SCAN", "program": "dft", "energy_above_hull_meV_per_atom": 1, "magnetic_order": "none"}, "notes_on_the_results": {"notes": ["By Löwdin's projections, Sn1's valence shell holds 1.40 s and 2.53 p electrons, of which the p orbital along the axis of Vzz holds 0.82 electrons, and the two across it 0.86 each on average; Sn2's valence shell holds 1.40 s and 2.54 p electrons, of which the p orbital along the axis of Vzz holds 0.80 electrons, and the two across it 0.87 each on average; Sn3's valence shell holds 1.40 s and 2.56 p electrons, of which the p orbital along the axis of Vzz holds 0.82 electrons, and the two across it 0.87 each on average. These counts move charge from anions to cations, so they compare only between sites with like neighbours, and to about 0.03 electron. In our tests an imbalance of under 0.2 electron followed the gradient poorly. In a few test crystals an s electron was worth about +3.6 mm/s of shift, and a p electron −0.4."]}, "run_times": {"this_property": ["r²SCAN single point with electric field gradients, 2 runs (8 atoms): 36 s (1,232 k-points) and 84 s (2,700 k-points) on 16 vCPUs (AMD EPYC).", "r²SCAN single point (8 atoms, 600 k-points): 28 s on 16 vCPUs (AMD EPYC).", "Together these used 39 vCPU-minutes."]}}